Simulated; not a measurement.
{"material": "amorphous SiO₂/largely crystalline HfO₂ with an oxide layer of 75% W and 25% Sr", "family": "dipole layers between amorphous silica and largely crystalline hafnia", "design": {"dopant": "W", "codopant": "Sr", "share": 25}, "added_cations_1e14_per_cm2": {"Sr": 1.81, "W": 5.44}, "method": "Learned potentials made this structure. NEP89 quenched the two films, and PET-MAD relaxed them, and then, with every mass set to 25 u, melted the middle of the stack at 5000 K, held it at 3200 K for 4.5 ps, cooled it to 1400 K in 9 ps and then to 100 K, and relaxed it. r²SCAN at 500 eV (PAW, Γ point, dipole correction) then relaxed it for up to 12 steps, towards 0.12 eV/Å. Atoms tagged 0 stayed where the potentials put them, and those tagged 2 moved as one body. The undoped stacks' and crystalline oxides' values were calculated beforehand in the DFT code, with the same PAW files. A threshold shift is the vacuum step of a blank, which is the same stack with a layer of HfO₂, less this stack's.", "check_against_measurements": "This method missed its check: for six elements, differences between mean shifts were 0.32 V off, where 0.25 was allowed and predicting no change gives 0.44. That supports a large change's direction, and not its size. The other quantities are unchecked. Measured with Sr alone, in other stacks: the most negative of five caps of unknown dose (Kirsch et al., Applied Physics Letters, 2008), whose shifts were 0.25 to 0.6 V in size (Sivasubramani et al., VLSI Symposium 2007). No measured shift was compared for W.", "limits": "There is no silicon channel, gate metal or fixed charge, and the layer was put at the interface by hand. The potentials have no explicit long-range electrostatics. PET-MAD's energies favour large dipoles more than r²SCAN's do, so it probably exaggerates differences between layers. The slab's free faces can set its gap. The melt's height is fixed by an assumed volume for each oxide, which the added thickness mostly repeats.", "note": "This is one small glass. Its step scatters from glass to glass by 0.6 to 1.2 V, depending on the layer, so only the mean of many is a prediction. A state's shares are as the DFT code divides it among the atoms, and another division would give other shares.", "zero_of_the_shifts": "The blank only adds HfO₂ to HfO₂, which should shift nothing, yet its vacuum step lies 0.26 ± 0.05 V from that of the stack with no layer, for an unknown cause. So the zero of these shifts is unsure by about that much, and those from the blank were mostly more negative than the measured ones.", "threshold_shift_of_all_cells_V": {"mean": -0.501, "standard_error": 0.077, "cells": 128, "mean_from_the_stack_with_no_layer": -0.236}, "r2SCAN": {"vacuum_step_hafnia_less_silica_eV": -1.405, "slab_gap_eV": 3.384, "highest_filled_state_shares": {"Si": 0.0, "O": 0.95, "Hf": 0.05, "W": 0.0, "Sr": 0.0}, "lowest_empty_state_shares": {"Si": 0.01, "O": 0.37, "Hf": 0.02, "W": 0.6, "Sr": 0.01}, "threshold_shift_V": -0.123, "largest_force_left_eV_per_angstrom": 0.059, "dopants": {"Sr": {"effective_coordination_number": 6.85, "oxygen_bond_angstrom": 2.574, "share_of_its_oxygens_on_Si": 0.13, "share_of_its_oxygens_on_Hf": 0.53}, "W": {"effective_coordination_number": 4.46, "oxygen_bond_angstrom": 1.831, "share_of_its_oxygens_on_Si": 0.16, "share_of_its_oxygens_on_Hf": 0.36}}, "Si_O_Si_bridges": 46, "oxygens_on_one_Si": 4, "O_O_bonds": 0}, "structure_from_the_learned_potentials": {"cell_angstrom": [10.5, 10.5, 30.0], "elements": "Si O O O O O O O O O Si O Si O O Si Si Si O O O O Si O O O O O Si O O Si O O O Si Si O O O O O O O O Si O Si O O Si Si Si O Si Si Si Si O O Si O O Si O O O Si O O Si O O O Hf Hf Hf O O Hf Hf O O O O Hf O O O Hf O O Hf O O O Hf O O Hf Hf Hf O Hf O O O O Hf O Hf O O O Hf Hf O O O O Hf O Hf O Hf O O O O Hf O O O O O O O Hf O O O O Hf Hf W O O O O O O Sr O O O O O O W W W O O O O O Sr W O W O O", "tags": "1011111110001011000010010010010011111100010010001011111110001100110001112112111111112222111212121212212112212222211121222121221212221121112112221111111111111111111111111111", "positions_angstrom": [[6.705, 4.419, 11.631], [1.604, 3.578, 8.547], [8.808, 1.599, 9.717], [0.521, 2.682, 10.627], [7.691, 5.647, 11.942], [8.117, 9.608, 9.64], [7.256, 0.504, 11.666], [5.751, 4.804, 10.353], [5.568, 9.406, 10.431], [5.848, 6.997, 8.91], [1.526, 3.075, 7.014], [8.261, 9.441, 5.283], [8.349, 1.655, 11.291], [1.726, 1.472, 6.949], [9.804, 7.176, 11.854], [0.297, 6.992, 13.111], [8.939, 3.014, 5.929], [4.393, 4.19, 6.956], [9.164, 0.213, 7.406], [5.529, 4.785, 5.898], [4.3, 1.169, 10.483], [5.599, 0.946, 6.112], [9.341, 0.075, 5.788], [5.872, 5.487, 17.268], [7.541, 5.536, 7.467], [2.897, 3.779, 6.35], [4.204, 2.204, 13.014], [0.413, 10.182, 5.526], [8.28, 0.438, 8.726], [1.763, 6.894, 12.375], [4.138, 5.215, 8.189], [7.196, 8.347, 5.915], [1.253, 5.253, 10.455], [7.458, 8.255, 11.743], [0.585, 10.441, 10.123], [0.597, 1.173, 11.216], [1.525, 9.298, 9.409], [5.766, 4.237, 12.916], [1.435, 9.415, 7.766], [3.192, 10.084, 5.878], [8.231, 4.339, 5.226], [9.713, 1.193, 12.093], [5.116, 2.912, 7.652], [6.744, 0.899, 8.441], [8.375, 6.77, 9.673], [7.1, 5.345, 5.908], [7.702, 2.66, 6.953], [7.386, 6.855, 8.411], [2.991, 9.511, 10.034], [7.171, 6.848, 5.227], [1.619, 3.734, 10.132], [4.819, 5.87, 9.514], [3.413, 1.936, 11.619], [7.64, 3.09, 11.5], [4.388, 10.222, 9.726], [8.332, 6.964, 11.287], [7.087, 9.576, 10.912], [1.708, 10.411, 6.51], [7.702, 8.119, 7.445], [9.097, 1.572, 5.137], [5.082, 3.206, 13.941], [9.847, 5.719, 17.392], [4.488, 10.1, 8.107], [6.295, 1.896, 7.25], [1.244, 7.766, 9.854], [2.042, 1.11, 11.976], [5.653, 8.899, 5.933], [4.717, 10.113, 6.498], [10.487, 3.394, 6.44], [3.01, 3.347, 10.896], [2.008, 6.647, 10.77], [3.606, 6.502, 10.404], [4.722, 5.912, 24.862], [1.262, 4.151, 19.161], [5.289, 9.483, 19.553], [6.161, 9.415, 23.336], [10.495, 2.362, 19.527], [6.464, 9.422, 21.217], [3.521, 0.848, 16.49], [7.927, 0.687, 20.79], [2.59, 7.744, 20.71], [3.722, 2.69, 20.539], [9.027, 2.373, 21.048], [1.158, 5.982, 21.108], [2.28, 5.914, 24.811], [0.91, 2.414, 23.33], [9.972, 9.414, 24.862], [5.046, 0.665, 23.044], [3.715, 5.878, 20.615], [5.378, 2.312, 19.292], [6.443, 2.329, 21.165], [10.295, 7.664, 23.048], [10.26, 5.742, 19.421], [5.047, 7.663, 23.049], [1.546, 6.608, 16.213], [10.296, 4.165, 23.046], [10.379, 9.416, 19.418], [2.28, 2.415, 24.804], [4.373, 4.138, 15.125], [8.826, 4.163, 24.439], [6.163, 2.414, 23.341], [5.28, 6.119, 19.247], [9.972, 5.914, 24.862], [7.874, 7.622, 20.769], [6.54, 7.73, 19.22], [5.046, 4.163, 23.048], [2.322, 0.662, 22.849], [6.411, 6.059, 21.181], [0.911, 5.915, 23.336], [2.28, 9.418, 24.809], [3.574, 4.162, 24.437], [7.531, 2.417, 24.818], [7.574, 4.16, 22.855], [8.909, 5.786, 20.964], [2.482, 4.271, 20.768], [7.748, 4.105, 20.757], [7.574, 0.669, 22.855], [9.84, 9.251, 17.286], [7.573, 7.664, 22.854], [4.721, 9.413, 24.86], [3.574, 0.662, 24.434], [9.276, 0.722, 19.085], [6.16, 5.913, 23.338], [6.096, 4.25, 19.553], [3.575, 7.662, 24.438], [7.531, 9.417, 24.809], [3.987, 7.956, 19.041], [2.324, 4.166, 22.85], [1.132, 9.172, 21.132], [8.825, 7.663, 24.438], [9.974, 2.413, 24.859], [10.295, 0.663, 23.044], [0.862, 1.972, 17.415], [9.172, 3.981, 19.22], [4.721, 2.411, 24.863], [4.122, 0.647, 19.222], [8.29, 9.826, 15.012], [2.725, 0.755, 20.72], [7.531, 5.915, 24.811], [1.23, 2.456, 21.193], [8.983, 9.455, 20.92], [2.323, 7.664, 22.854], [0.911, 9.414, 23.334], [8.826, 0.664, 24.439], [9.379, 5.251, 15.7], [9.408, 7.592, 19.378], [7.71, 4.639, 15.675], [1.268, 0.555, 19.436], [2.372, 9.297, 16.829], [4.396, 3.257, 17.613], [10.271, 5.752, 14.024], [2.17, 4.157, 16.511], [6.806, 2.736, 17.57], [4.14, 7.746, 16.265], [1.94, 2.173, 14.962], [5.691, 9.763, 17.316], [8.897, 7.259, 15.581], [6.639, 0.636, 19.235], [1.653, 0.976, 16.16], [4.3, 9.636, 16.18], [5.781, 3.843, 16.542], [4.782, 9.859, 14.563], [3.734, 9.443, 21.028], [1.438, 7.688, 18.89], [0.424, 10.487, 15.317], [6.131, 2.539, 15.014], [7.802, 0.67, 16.98], [9.655, 8.88, 15.496], [10.322, 3.786, 15.695], [2.619, 7.368, 17.35], [0.265, 8.321, 14.052], [3.378, 5.824, 17.96]]}, "structure_after_r2SCAN": {"cell_angstrom": [10.5, 10.5, 30.0], "elements": "Si O O O O O O O O O Si O Si O O Si Si Si O O O O Si O O O O O Si O O Si O O O Si Si O O O O O O O O Si O Si O O Si Si Si O Si Si Si Si O O Si O O Si O O O Si O O Si O O O Hf Hf Hf O O Hf Hf O O O O Hf O O O Hf O O Hf O O O Hf O O Hf Hf Hf O Hf O O O O Hf O Hf O O O Hf Hf O O O O Hf O Hf O Hf O O O O Hf O O O O O O O Hf O O O O Hf Hf W O O O O O O Sr O O O O O O W W W O O O O O Sr W O W O O", "tags": "1011111110001011000010010010010011111100010010001011111110001100110001112112111111112222111212121212212112212222211121222121221212221121112112221111111111111111111111111111", "positions_angstrom": [[6.787, 4.406, 11.538], [1.604, 3.578, 8.547], [8.84, 1.586, 9.705], [0.558, 2.619, 10.608], [7.731, 5.652, 11.923], [8.122, 9.608, 9.639], [7.275, 0.516, 11.652], [5.866, 4.769, 10.236], [5.585, 9.388, 10.441], [5.848, 6.997, 8.91], [1.526, 3.075, 7.014], [8.261, 9.441, 5.283], [8.398, 1.637, 11.281], [1.726, 1.472, 6.949], [9.853, 7.187, 11.777], [0.37, 7.066, 13.016], [8.939, 3.014, 5.929], [4.393, 4.19, 6.956], [9.164, 0.213, 7.406], [5.529, 4.785, 5.898], [4.313, 1.146, 10.43], [5.599, 0.946, 6.112], [9.341, 0.075, 5.788], [5.785, 5.753, 17.042], [7.541, 5.536, 7.467], [2.897, 3.779, 6.35], [4.237, 2.136, 12.958], [0.413, 10.182, 5.526], [8.28, 0.438, 8.726], [1.837, 6.909, 12.328], [4.138, 5.215, 8.189], [7.196, 8.347, 5.915], [1.28, 5.214, 10.483], [7.497, 8.26, 11.749], [0.596, 10.367, 10.131], [0.627, 1.114, 11.202], [1.55, 9.251, 9.396], [5.763, 4.197, 12.735], [1.435, 9.415, 7.766], [3.192, 10.084, 5.878], [8.231, 4.339, 5.226], [9.749, 1.148, 12.084], [5.116, 2.912, 7.652], [6.744, 0.899, 8.441], [8.386, 6.775, 9.659], [7.1, 5.345, 5.908], [7.702, 2.66, 6.953], [7.386, 6.855, 8.411], [3.011, 9.466, 10.03], [7.171, 6.848, 5.227], [1.634, 3.699, 10.131], [4.862, 5.837, 9.495], [3.432, 1.893, 11.573], [7.754, 3.101, 11.476], [4.404, 10.186, 9.721], [8.36, 6.976, 11.267], [7.102, 9.577, 10.917], [1.708, 10.411, 6.51], [7.702, 8.119, 7.445], [9.097, 1.572, 5.137], [5.111, 3.201, 13.798], [9.703, 6.063, 17.103], [4.488, 10.1, 8.107], [6.295, 1.896, 7.25], [1.303, 7.698, 9.79], [2.078, 1.049, 11.953], [5.653, 8.899, 5.933], [4.717, 10.113, 6.498], [10.487, 3.394, 6.44], [3.03, 3.309, 10.872], [2.064, 6.604, 10.735], [3.662, 6.435, 10.418], [4.66, 6.215, 24.532], [1.169, 4.44, 18.818], [5.189, 9.778, 19.217], [6.099, 9.718, 23.005], [10.394, 2.674, 19.211], [6.389, 9.739, 20.879], [3.485, 0.932, 15.559], [7.831, 0.99, 20.432], [2.522, 8.034, 20.415], [3.636, 2.971, 20.235], [8.959, 2.667, 20.707], [1.075, 6.256, 20.808], [2.218, 6.217, 24.48], [0.849, 2.717, 23.0], [9.911, 9.717, 24.531], [4.984, 0.968, 22.714], [3.635, 6.172, 20.367], [5.281, 2.587, 18.991], [6.386, 2.602, 20.837], [10.233, 7.967, 22.717], [10.191, 6.085, 19.138], [4.985, 7.966, 22.718], [1.498, 6.831, 15.985], [10.234, 4.468, 22.716], [10.297, 9.742, 19.08], [2.218, 2.717, 24.473], [4.403, 4.257, 14.872], [8.765, 4.465, 24.109], [6.102, 2.717, 23.01], [5.198, 6.404, 18.984], [9.911, 6.216, 24.531], [7.794, 7.952, 20.434], [6.448, 8.036, 18.902], [4.984, 4.466, 22.717], [2.26, 0.964, 22.518], [6.353, 6.37, 20.862], [0.85, 6.218, 23.005], [2.219, 9.72, 24.478], [3.512, 4.464, 24.106], [7.47, 2.719, 24.487], [7.512, 4.462, 22.524], [8.83, 6.116, 20.651], [2.402, 4.563, 20.435], [7.673, 4.421, 20.431], [7.512, 0.972, 22.525], [9.876, 9.522, 16.94], [7.511, 7.966, 22.524], [4.66, 9.716, 24.529], [3.512, 0.965, 24.103], [9.18, 1.042, 18.699], [6.099, 6.215, 23.007], [5.966, 4.535, 19.318], [3.514, 7.965, 24.107], [7.469, 9.72, 24.478], [3.903, 8.217, 18.759], [2.262, 4.468, 22.519], [1.067, 9.471, 20.792], [8.764, 7.966, 24.108], [9.913, 2.715, 24.529], [10.233, 0.966, 22.713], [1.138, 2.164, 17.007], [9.094, 4.32, 18.92], [4.66, 2.714, 24.532], [4.007, 0.937, 18.866], [8.365, 10.124, 14.637], [2.632, 1.05, 20.386], [7.47, 6.218, 24.48], [1.145, 2.779, 20.866], [8.918, 9.786, 20.584], [2.262, 7.966, 22.523], [0.849, 9.717, 23.004], [8.765, 0.966, 24.108], [9.24, 5.446, 15.485], [9.312, 7.92, 19.046], [7.51, 4.968, 15.361], [1.142, 0.881, 19.146], [2.478, 9.453, 16.624], [4.352, 3.471, 17.317], [10.35, 5.833, 13.956], [2.12, 4.428, 16.268], [6.812, 3.089, 17.375], [4.138, 7.825, 15.972], [1.748, 2.722, 14.442], [5.598, 10.014, 16.927], [8.83, 7.537, 15.221], [6.533, 0.906, 18.872], [1.682, 1.369, 15.515], [4.31, 9.678, 15.728], [5.773, 4.124, 16.3], [4.948, 9.674, 14.147], [3.664, 9.75, 20.699], [1.352, 7.873, 18.622], [0.484, 10.735, 14.872], [6.166, 2.611, 14.896], [7.659, 1.008, 16.53], [9.664, 9.113, 15.176], [9.974, 3.883, 15.685], [2.581, 7.594, 17.11], [0.374, 8.453, 13.858], [3.334, 6.038, 17.752]]}, "run_times": ["melt and quench of 2 cells with the learned potential PET-MAD, 64 runs (172 atoms): 2,326 to 5,954 s each on 4 vCPUs (AMD EPYC, Intel Xeon).", "r²SCAN relaxation, 128 runs (172 atoms): 147 to 1,812 s each on 16 vCPUs (AMD EPYC, Intel Xeon).", "HSE06 single point, 4 runs (172 atoms): 486 to 867 s each on 16 vCPUs (AMD EPYC, Intel Xeon)."]}